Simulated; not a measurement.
{"material": "amorphous Cu₆₄Y₂₃Ti₁₃", "nominal_atomic_percent": {"Cu": 64.0, "Ti": 13.0, "Y": 23.0}, "how_its_cells_were_made": "The learned potential PET-MAD-S 1.6 cooled 6 melts of about 100 atoms (starting temperature 1600 to 1800 K) at 12 to 14 K/ps, with its pressure corrected to DFT's, to 45% of their starting temperature, and then to 300 K in a few ps. VASP, in r²SCAN at one k-point, without spin, then relaxed each glass's atoms and volume at 0 K. So fast a quench leaves more disorder than a real glass has, and the composition may really crystallise or unmix.", "cell": "Number 6 of 6. One cell's values scatter about the glass's.", "atoms_in_the_cell": {"Cu": 65, "Ti": 13, "Y": 23}, "structure": {"method": "A learned potential's quench, relaxed in r²SCAN by VASP.", "cubic_cell_side_angstrom": 11.851, "positions_angstrom": {"Cu": [[9.14, 6.98, 11.67], [2.56, 9.22, 5.58], [4.72, 6.2, 3.52], [9.92, 4.05, 4.03], [2.81, 0.03, 3.57], [5.43, 4.37, 9.58], [8.55, 1.73, 11.18], [1.42, 6.88, 0.16], [6.38, 9.72, 5.02], [11.51, 9.19, 7.66], [2.21, 10.91, 1.09], [1.77, 0.42, 8.76], [7.39, 7.76, 7.67], [2.74, 7.64, 9.45], [0.43, 2.37, 4.86], [6.25, 9.64, 9.53], [2.83, 2.1, 5.07], [10.97, 8.48, 3.0], [3.02, 4.21, 3.66], [6.3, 1.81, 9.9], [5.19, 6.94, 9.53], [0.4, 3.65, 11.83], [1.55, 4.25, 8.5], [1.82, 4.83, 1.64], [0.07, 8.79, 5.21], [1.43, 8.73, 1.48], [11.27, 11.4, 8.74], [1.3, 2.23, 7.13], [9.6, 4.02, 11.15], [1.26, 10.04, 3.51], [7.9, 5.41, 0.99], [0.51, 0.6, 3.26], [6.26, 10.23, 0.98], [9.94, 11.02, 6.73], [7.31, 10.29, 7.23], [10.62, 1.57, 6.64], [2.3, 4.42, 6.06], [6.98, 3.61, 11.4], [11.65, 2.93, 2.49], [2.17, 2.37, 10.36], [10.81, 6.42, 4.64], [5.77, 11.77, 8.38], [10.79, 1.7, 0.61], [6.91, 8.04, 11.11], [3.83, 6.54, 5.71], [6.89, 3.52, 7.81], [8.52, 2.88, 5.91], [5.71, 5.92, 11.67], [10.43, 10.76, 4.16], [10.08, 6.85, 7.7], [6.21, 11.59, 3.22], [4.5, 2.64, 11.26], [4.35, 11.71, 1.65], [2.32, 9.96, 8.05], [7.37, 11.4, 10.88], [5.88, 5.87, 7.34], [4.64, 1.7, 3.41], [9.97, 11.62, 10.91], [0.9, 0.38, 11.2], [6.46, 1.53, 6.46], [3.64, 6.51, 1.46], [11.07, 8.12, 0.49], [9.26, 3.66, 8.4], [0.62, 4.59, 4.02], [3.63, 5.54, 8.01]], "Ti": [[8.53, 0.29, 1.68], [8.03, 11.73, 5.13], [10.02, 1.48, 3.89], [6.43, 7.39, 1.91], [8.84, 7.21, 2.96], [7.33, 2.12, 3.68], [8.24, 5.5, 6.31], [8.09, 9.8, 3.08], [8.76, 3.03, 1.6], [8.61, 9.23, 0.67], [6.31, 1.22, 0.84], [7.67, 4.99, 3.6], [6.55, 7.17, 4.85]], "Y": [[4.2, 9.32, 3.24], [5.32, 4.04, 1.86], [11.35, 2.2, 9.6], [4.48, 11.67, 5.83], [10.93, 5.53, 1.66], [3.96, 2.43, 8.13], [3.97, 11.73, 10.55], [11.24, 10.81, 1.43], [9.19, 9.29, 9.39], [3.02, 5.07, 10.83], [11.44, 5.98, 10.02], [9.24, 8.57, 5.76], [11.17, 4.33, 6.58], [1.35, 7.08, 7.13], [5.29, 3.97, 5.36], [4.7, 8.66, 7.41], [0.87, 11.49, 6.02], [0.82, 9.47, 10.4], [2.34, 2.01, 1.46], [4.13, 8.59, 11.7], [1.75, 7.0, 3.65], [7.87, 5.72, 9.57], [8.43, 0.9, 8.33]]}}, "density": {"method": "The volume that VASP's r²SCAN gave after the learned potential's quench.", "known_error": "Against 31 measured amorphous metals it was 3% high on average, and its root-mean-square error in a change was 9%.", "g_per_cm3": 6.78}, "resistivity": {"method": "Calculated by the Kubo–Greenwood formula, in r²SCAN without spin, by our plane-wave PAW DFT code, at 500 eV on a shifted 3×3×3 mesh. The formula's delta function is broadened to a half-width of 0.1 eV at 1/e of its height. The conductivity is averaged over the axes. The structure is VASP's relaxed one, with no thermal motion, so the temperature enters only by the Fermi function. Spin–orbit coupling, localisation beyond the cell, and a real sample's impurities, voids and surfaces are left out.", "known_error": "It narrowly missed our bar on 93 measured amorphous metals with under 40% of Mn, Fe and Co. It was about 10% low on average, and the root-mean-square error of the logarithm was 26% (32% among films), against 53% for one constant. By a split made afterwards, the 71 that are based on transition metals give 21% against 28%, with 83% of clearly different pairs in the right order, where our bar is 85%. All ten that measure over 300 µΩ cm came out at 0.4 to 0.7 of that. Only one of the 93 held nitrogen, and none was a boride or phosphide of an early transition metal.", "at_300_k_microohm_cm": 156.0, "at_other_broadenings_microohm_cm": {"0.05 eV": 172.0, "0.2 eV": 152.0, "0.4 eV": 151.0}, "notes_on_the_results": {"cautions": ["Among the checked alloys that were calculated at 100 to 200 µΩ cm, one constant did as well as this method (22%), so a small difference from another such alloy may not be real."]}}, "density_of_states": {"method": "Our sums over the same levels, in r²SCAN without spin, by our plane-wave PAW DFT code, each broadened by exp(−x²/s²) with s = 0.15 eV, and counting both spins.", "known_error": "It wasn't checked against measurements. A measured Sommerfeld coefficient is larger than the bare one, by the electrons' coupling to vibrations and spins.", "at_the_fermi_level_per_ev_and_atom": 0.65}, "run_times": ["r²SCAN ground state and Kubo–Greenwood sums in our DFT code (101 atoms): 424 s on 16 vCPUs (AMD EPYC)."]}